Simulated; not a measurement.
{"fragment": "Ru(OH)", "formula": "RuHO", "face": "Ru(10-11)", "about": "Part of a network of reactions for the thermal atomic layer deposition of Ru on itself. The slab was cut from the crystal at rev-vdW-DF2's lattice (a = 2.711, c = 4.276 Å), and is 6.5 Å thick, with its lowest 50% of atoms held. In rev-vdW-DF2 its surface energy is 10% above that of the lowest face that was tried, (0001). In rev-vdW-DF2's tests of this slab with Cl, CO and an adatom, a finer k-mesh than the energies' moved an energy of adsorption by up to 0.02 eV (1.0%), a wider cell (where the site was the same) by 0.008 eV (0.4%), and more held layers by 0.09 eV (4.8%), where the percentages are of those energies' mean size.", "method": "Plane-wave PAW DFT. rev-vdW-DF2 made the structures and vibrations, from starts that learned potentials proposed, and r²SCAN+rVV10, optB88-vdW and RPBE are single points on those structures. optB88-vdW is close kin to rev-vdW-DF2, so their agreement shows little, and RPBE has no dispersion, so it binds large fragments too weakly. A star marks what is adsorbed. Each fragment is alone in its cell on a clean face, where a film that grows is crowded and rough. Energies are electronic, with no zero-point energy unless they say so. The slab is Ru56, with its lowest 28 atoms held, in a cell of 0.93 nm² by 22.5 Å, with a dipole correction. Its k-mesh is 2×2 shifted for structures and 3×3 for energies, which are extrapolated from a Gaussian smearing of 0.2 eV. Each energy had a search for lower electronic states. rev-vdW-DF2's also tested for a magnet, and the other methods have spin only where it found one. Free molecules and solids were relaxed in rev-vdW-DF2 too, in cells and meshes of their own, and each method has one cutoff for them and the slab. Atoms count as bonded within 1.22 times the sum of their covalent radii plus 0.1 Å, and hollows of different stacking aren't told apart. Wavenumbers are with the slab held still, so by the reduced mass the stretch of a bond to one of its atoms is too low, by up to about half where that atom is much the lighter.", "search": "The learned potential PET-MAD relaxed 40 starts, which were made by docking it at random sites. It then tried 16 changes to the lowest. Another learned potential relaxed 96 more starts. DFT relaxed 1 of the proposed structures.", "known_errors": ["Against 9 binding energies of H, O and small molecules on Ru, Rh and Ir, derived from measurements, the mean absolute error was 0.33 eV (29% of the mean size) in rev-vdW-DF2, 0.49 (43%) in r²SCAN+rVV10, 0.33 (29%) in optB88-vdW and 0.29 (25%) in RPBE. In rev-vdW-DF2, all of them were too strong. RPBE's error is mostly that of NH₃ and two alkanes, which it binds too weakly or not at all. In rev-vdW-DF2, 7 differences between them of over 0.2 eV (0.61 on average) were 25% off, and 100% had the right sign. So rev-vdW-DF2 missed our pass mark (0.2 eV and 25%, with differences under 50% off and 85% right in sign). Trends between faces are barely tested. No measured case had a halogen, a precursor or a large ligand, or was on Mo or a compound.", "In all 26 whole reactions that were checked against tabulated enthalpies (of metal halides, carbonyls and RuO₄), all four methods put the way from the gaseous precursor to the film too far uphill, by a mean 1.6 to 1.9 eV a molecule (47% to 57% of the mean size). Their spread doesn't show this error, and how it's shared among the steps is unknown.", "A random 75 early fragments were searched again, about three times as hard and from another seed. In rev-vdW-DF2 that found a state over 0.1 eV lower (3% of a mean formation energy) in 6 of them, by at most 0.8 eV. The larger ones among them had had about 50 to 65 starts on PET-MAD, where later ones have 112."], "first_starts_that_became_something_else_on_PET-MAD": {"Ru* + OH*": 1}, "formation_energy_eV": {"reaction": "Ru(solid) + H2O(g) → Ru(OH)* + 0.5 H2(g)", "rev-vdW-DF2": -0.15, "r²SCAN+rVV10": -0.21, "optB88-vdW": -0.25, "RPBE": -0.04, "range": "0.21 eV, 129% of their mean size (0.10 eV without RPBE)", "signs": "agree"}, "in_rev-vdW-DF2": {"bonded": "Ru to 4 Ru", "bonds_to_the_slab_Å": {"Ru1–Ru(s)": [2.42, 2.47, 2.54, 2.55]}, "own_bonds_Å": {"Ru1–O2": 1.87, "O2–H3": 0.98}, "bader_charge_e": -0.08, "bader_charges_e": {"Ru1": 0.35, "O2": -0.99, "H3": 0.56}, "work_function_eV": {"clean": 5.2, "with_it": 5.12}, "d_band_centre_of_the_bonded_atoms_when_clean_eV": -1.38, "largest_move_of_a_slab_atom_Å": 0.11, "wavenumbers_cm-1": "50 72 95 150 159 189 645 648 3644", "structure_Å": "Ru1 0.00 0.00 1.51; O2 0.11 -0.01 3.38; H3 -0.50 -0.59 3.86; Ru(s) 1.25 1.37 -0.24; Ru(s) 1.27 -1.33 -0.24; Ru(s) -1.37 1.47 0.07; Ru(s) -1.37 -1.39 0.08"}, "run_times": ["a search for a fragment's poses with the learned potential PET-MAD (59 atoms): 102 s on 16 vCPUs (AMD EPYC).", "relaxations with a learned potential, and not DFT (59 atoms): 12 s on one shared H100.", "rev-vdW-DF2 relaxation of a slab, 2 runs (56 to 59 atoms): 27 to 417 s each on 16 vCPUs (AMD EPYC, Intel Xeon).", "rev-vdW-DF2 single point on a slab, with a search for lower electronic states, 3 runs (56 to 59 atoms): 19 to 240 s each on 16 vCPUs (AMD EPYC).", "r²SCAN+rVV10 single point on a slab, with a search for lower electronic states, 2 runs (56 to 59 atoms): 134 to 505 s each on 16 vCPUs (AMD EPYC, Intel Xeon).", "optB88-vdW single point on a slab, with a search for lower electronic states, 2 runs (56 to 59 atoms): 30 to 45 s each on 16 vCPUs (AMD EPYC).", "RPBE single point on a slab, with a search for lower electronic states, 2 runs (56 to 59 atoms): 29 to 65 s each on 16 vCPUs (AMD EPYC, Intel Xeon).", "rev-vdW-DF2 force constants of an adsorbate by finite differences in the DFT code (59 atoms): 329 s on 16 vCPUs (AMD EPYC)."]}